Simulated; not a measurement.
{"material": "CuS₂ on AlGaN₂(000-1)", "family": "contacts to nitride semiconductors", "design": {"semiconductor": "AlGaN2", "face": "(000-1)", "contact": "CuS2"}, "name": "CuS₂ on AlGaN₂(000-1)", "semiconductor": "AlGaN2", "semiconductor_face": "(000-1)", "contact": "CuS2", "contact_structure": "relaxed from COD 9000742", "contact_space_group": "Pa-3", "spin": "none, so any magnetic order is left out", "terminating_element": null, "segregated_element": null, "method": "Periodic cells of alternating semiconductor and contact, each with two interfaces and its own orientation of the contact, which takes the strain. The learned potential PET-MAD chose each cell's endings and arrangement. Our DFT code then relaxed all but the semiconductor's middle in r²SCAN (PAW, 480 eV). A barrier joins r²SCAN's Fermi level to the bulk's HSE06 band edges through the electrostatic potential in that middle, with spin–orbit coupling in the valence edge. It is the named face's, and the interface energy is the mean of that face's and the opposite one's. The interface energy is against the bulk semiconductor and the strained contact, whose strain energy is the learned potential's, at the chemical potentials given, which are in the middle of any range that is left free, and against the pure element for any added atoms. That with no reservoir has each cell at the potentials that favour it least, of those that the two crystals allow with the difference between the two mixed elements held as given. A relaxation has settled once its forces are under 0.12 eV/Å and the next step promises under 0.03 eV, or once they are under 0.35 eV/Å and two steps have gained under 0.03 eV.", "check_against_measurements": {"summary": "This method failed its comparison with measurements on such contacts. Against published electron barriers of 13 contacts on GaN and AlN, it was 1.16 eV off (root mean square), though studies of n-type and p-type layers differ by more than that among themselves. Within one study, the difference between two contacts was 1.00 eV off, which is worse than the 0.42 eV of predicting none. AlGaN₂, BN, most compounds and interface energies are unchecked. That comparison came before the search was made to favour stoichiometric faces, and a rerun of most of its cases was still worse than predicting none. The calculated gaps of GaN and AlN are 3.15 and 5.61 eV, against a measured 3.43 (Liu et al., MRS Proceedings) and 6.02 (Physical Review B 82, 075208, 2010). So these values are this method's, and aren't known to be a real contact's.", "properties": {}}, "notes": ["across this face the ordered alloy is a stack of pure planes, and each face is tried with only three of its four endings, so which parent compound's layer the contact meets, and a surplus of up to a plane, needn't be a preference", "on this polar face the barrier is rough, as the potential's slope in the semiconductor's middle is followed in a straight line to the face", "every interface is clean and at 0 K; the search lets the outer 3 to 4 Å of each crystal mix, which for a reactive metal can take up most or all of the contact, as that may be only 11 Å thick", "the search is short and can miss the lowest arrangement, and the barriers have no image lowering or band bending", "the k-mesh is shifted to leave out the zone's centre, so states at a band's very edge aren't sampled; a negative barrier means that the Fermi level lies in the band, and its size is rough", "VASP supplied the band edges' small steps from the k-mesh to the true extrema, and the spin–orbit shift", "the two mixed elements' chemical potentials differ as the energies of formation of AlN and GaN do, or as nearly as the contact allows", "in choosing the cells, any more or less N than a stoichiometric face has was priced at whichever end of the semiconductor's range of chemical potentials favours it least", "AlGaN₂ is an ordered crystal, which stands for the alloy with equal parts", "the search could add or remove outer atoms, so the element that meets the contact needn't be the one that usually ends this face"], "caution": "Some of these results are doubtful; see the notes after them.", "electron_barrier_eV": 3.12, "hole_barrier_eV": 1.06, "hse06_band_gap_eV": 4.18, "interface_energy_J_per_m2": 1.0, "interface_energy_with_no_reservoir_J_per_m2": 1.34, "values_are": "means over the cells", "cells_without_a_result": 0, "barrier_standard_error_eV": 0.38, "barrier_standard_error_is": "from these cells' scatter", "chemical_potentials_against_the_elements_eV": {"Al": -2.6, "Ga": -0.65, "N": -0.65, "Cu": -0.28, "S": -0.14}, "cells": [{"contact_face": "(111)", "contact_strains_percent": [1.7, 1.7], "area_angstrom2": 60.0, "formula": "Al35Cu16Ga34N63S34", "electron_barrier_eV": 2.37, "hole_barrier_eV": 1.81, "interface_energy_J_per_m2": 0.69, "rough_electron_barrier_at_the_opposite_face_eV": 0.05, "k_mesh": [4, 4, 1], "largest_force_eV_per_angstrom": 0.075, "relaxation_settled": true, "thickest_mixed_layer_angstrom": 0.0, "contact_atoms": 50, "contact_atoms_over_3.6_angstrom_from_the_semiconductors": 37, "structure_from_the_learned_potential": {"lattice_angstrom": [[6.291, 5.448, 0.0], [-7.864, 2.724, 0.0], [-0.002, 1.773, 39.442]], "species": ["S", "S", "S", "S", "Cu", "Cu", "Cu", "Cu", "S", "S", "S", "S", "S", "S", "Al", "Al", "Al", "Al", "Al", "Al", "N", "N", "N", "N", "N", "N", "N", "Al", "Ga", "Ga", "Ga", "Ga", "Ga", "Ga", "Ga", "N", "N", "N", "N", "N", "N", "N", "Al", "Al", "Al", "Al", "Al", "Al", "Al", "N", "N", "N", "N", "N", "N", "N", "Ga", "Ga", "Ga", "Ga", "Ga", "Ga", "Ga", "N", "N", "N", "N", "N", "N", "N", "Al", "Al", "Al", "Al", "Al", "Al", "Al", "N", "N", "N", "N", "N", "N", "N", "Ga", "Ga", "Ga", "Ga", "Ga", "Ga", "Ga", "N", "N", "N", "N", "N", "N", "N", "Al", "Al", "Al", "Al", "Al", "Al", "Al", "N", "N", "N", "N", "N", "N", "N", "Ga", "Ga", "Ga", "Ga", "Ga", "Ga", "Ga", "N", "N", "N", "N", "N", "N", "N", "Al", "Al", "Al", "Al", "Al", "Al", "Al", "N", "N", "N", "N", "N", "N", "N", "Ga", "Ga", "Ga", "Ga", "Ga", "Ga", "S", "S", "S", "S", "Cu", "Cu", "Cu", "Cu", "S", "S", "S", "S", "S", "S", "S", "S", "Cu", "Cu", "Cu", "Cu", "S", "S", "S", "S", "S", "S", "S", "S", "Cu", "Cu", "Cu", "Cu", "S", "S", "S", "S"], "cartesian_positions_angstrom": [[-3.407, 1.786, -15.715], [4.901, 4.388, -15.713], [0.073, 2.106, -15.708], [-0.002, 5.48, -14.905], [-2.268, 5.194, -14.64], [1.385, 3.667, -14.623], [-5.422, 2.145, -14.636], [-1.57, 0.927, -14.287], [0.406, 0.402, -12.797], [3.283, 4.905, -12.793], [-2.111, 2.874, -12.791], [1.211, 2.374, -12.661], [-3.267, 5.95, -12.663], [-4.216, 2.549, -12.653], [-7.832, 2.748, -10.521], [-1.606, 2.735, -10.517], [3.152, 5.41, -10.518], [-3.165, 5.476, -10.436], [1.56, 2.689, -10.434], [-4.679, 2.726, -10.431], [-1.572, 0.906, -9.985], [-1.576, 6.387, -9.914], [-0.024, 3.609, -9.911], [3.111, 3.621, -9.887], [-6.263, 3.603, -9.887], [1.605, 6.342, -9.908], [-3.133, 3.667, -9.886], [0.002, 5.446, -9.97], [-1.572, 0.906, -7.966], [3.13, 3.628, -7.913], [-6.279, 3.617, -7.913], [-3.138, 3.647, -7.912], [-1.618, 6.397, -7.882], [-0.012, 3.57, -7.881], [1.634, 6.373, -7.88], [0.0, 5.447, -7.379], [-0.006, 0.025, -7.279], [-1.591, 2.704, -7.278], [3.173, 5.439, -7.278], [-4.705, 2.73, -7.272], [1.574, 2.709, -7.272], [-3.156, 5.455, -7.272], [-4.715, 2.726, -5.362], [-3.147, 5.447, -5.363], [-1.578, 2.716, -5.366], [0.001, 5.447, -5.399], [-0.001, 0.009, -5.367], [1.576, 2.721, -5.363], [3.156, 5.445, -5.366], [-6.29, 3.63, -4.818], [3.146, 3.631, -4.818], [-3.144, 3.631, -4.818], [-1.566, 6.355, -4.838], [-1.572, 0.907, -4.812], [-0.003, 3.636, -4.838], [1.57, 6.349, -4.838], [-6.291, 3.632, -2.846], [3.145, 3.632, -2.846], [-3.145, 3.632, -2.846], [-1.573, 6.356, -2.846], [-1.573, 0.908, -2.846], [0.0, 3.632, -2.846], [1.573, 6.356, -2.846], [-4.718, 2.724, -2.178], [-3.145, 5.448, -2.178], [-1.573, 2.724, -2.178], [0.0, 5.448, -2.178], [0.0, 0.0, -2.178], [1.573, 2.724, -2.178], [3.145, 5.448, -2.178], [-4.718, 2.724, -0.286], [-3.145, 5.448, -0.286], [-1.573, 2.724, -0.286], [0.0, 5.448, -0.286], [0.0, 0.0, -0.286], [1.573, 2.724, -0.286], [3.145, 5.448, -0.286], [-6.291, 3.632, 0.286], [3.145, 3.632, 0.286], [-3.145, 3.632, 0.286], [-1.573, 6.356, 0.286], [-1.573, 0.908, 0.286], [0.0, 3.632, 0.286], [1.573, 6.356, 0.286], [-6.291, 3.632, 2.252], [3.145, 3.632, 2.252], [-3.145, 3.632, 2.252], [-1.573, 6.356, 2.252], [-1.573, 0.908, 2.252], [0.0, 3.632, 2.252], [1.573, 6.356, 2.252], [-4.718, 2.724, 2.919], [-3.145, 5.448, 2.919], [-1.573, 2.724, 2.919], [0.0, 5.448, 2.919], [0.0, 0.0, 2.919], [1.573, 2.724, 2.919], [3.145, 5.448, 2.919], [-4.717, 2.724, 4.809], [-3.146, 5.448, 4.815], [-1.572, 2.724, 4.809], [0.001, 5.449, 4.809], [0.002, 0.0, 4.809], [1.575, 2.726, 4.815], [3.147, 5.447, 4.815], [-6.291, 3.629, 5.387], [3.146, 3.632, 5.391], [-3.145, 3.627, 5.39], [-1.57, 6.357, 5.387], [-1.568, 0.91, 5.39], [-0.004, 3.634, 5.39], [1.57, 6.358, 5.387], [1.573, 6.364, 7.345], [-6.296, 3.629, 7.344], [-1.566, 6.354, 7.345], [-1.571, 0.914, 7.35], [-3.142, 3.629, 7.35], [-0.005, 3.632, 7.351], [3.146, 3.633, 7.362], [3.144, 5.465, 7.992], [-3.131, 5.443, 7.992], [1.56, 2.716, 7.992], [-1.577, 8.167, 8.028], [0.007, 5.449, 8.028], [-4.722, 2.731, 8.029], [-1.573, 2.725, 8.045], [-3.188, 5.478, 9.88], [1.621, 2.749, 9.88], [3.144, 5.397, 9.881], [-1.576, 8.164, 9.918], [0.011, 5.45, 9.918], [-4.722, 2.734, 9.918], [-1.571, 2.725, 9.94], [3.146, 3.633, 10.395], [-1.558, 6.349, 10.496], [1.573, 6.374, 10.497], [-6.305, 3.625, 10.498], [0.014, 3.636, 10.508], [-3.155, 3.643, 10.509], [-1.576, 0.895, 10.51], [-1.759, 6.048, 12.409], [1.928, 6.355, 12.411], [1.397, 1.222, 12.411], [0.365, 3.35, 12.422], [-2.002, 0.734, 12.423], [-3.084, 4.09, 12.423], [-1.573, 2.725, 13.479], [6.009, 5.228, 13.583], [0.331, 5.317, 13.583], [-4.77, 3.078, 13.584], [-2.488, 6.822, 15.576], [1.621, 5.321, 15.582], [-5.428, 4.182, 15.584], [-1.573, 2.719, 15.708], [3.146, 3.624, 15.727], [0.362, 1.826, 16.505], [-1.77, 4.841, 16.506], [-3.314, 1.49, 16.509], [6.019, 5.46, 17.266], [-4.569, 2.943, 17.269], [0.118, 5.198, 17.268], [3.143, 3.626, 17.839], [-3.182, 4.543, 18.489], [0.801, 3.194, 18.492], [3.945, 5.872, 18.493], [-0.005, 7.259, 18.528], [-1.571, 2.718, 19.114], [1.903, 6.339, 19.831], [-6.451, 3.914, 19.834], [-1.749, 6.07, 19.833], [1.268, 4.527, 20.502], [-4.563, 4.27, 20.502], [4.863, 4.803, 20.504], [-1.573, 2.722, 21.132], [0.014, 0.901, 21.794], [-3.953, 2.248, 21.797], [-0.791, 5.01, 21.799], [3.142, 3.629, 21.842], [-0.001, 7.251, 22.452], [-2.846, 5.442, 23.145], [2.988, 5.7, 23.146], [1.424, 2.458, 23.145]]}, "structure_relaxed_in_r2scan": {"lattice_angstrom": [[6.291, 5.448, 0.0], [-7.864, 2.724, 0.0], [0.135, 1.805, 39.532]], "species": ["S", "S", "S", "S", "Cu", "Cu", "Cu", "Cu", "S", "S", "S", "S", "S", "S", "Al", "Al", "Al", "Al", "Al", "Al", "N", "N", "N", "N", "N", "N", "N", "Al", "Ga", "Ga", "Ga", "Ga", "Ga", "Ga", "Ga", "N", "N", "N", "N", "N", "N", "N", "Al", "Al", "Al", "Al", "Al", "Al", "Al", "N", "N", "N", "N", "N", "N", "N", "Ga", "Ga", "Ga", "Ga", "Ga", "Ga", "Ga", "N", "N", "N", "N", "N", "N", "N", "Al", "Al", "Al", "Al", "Al", "Al", "Al", "N", "N", "N", "N", "N", "N", "N", "Ga", "Ga", "Ga", "Ga", "Ga", "Ga", "Ga", "N", "N", "N", "N", "N", "N", "N", "Al", "Al", "Al", "Al", "Al", "Al", "Al", "N", "N", "N", "N", "N", "N", "N", "Ga", "Ga", "Ga", "Ga", "Ga", "Ga", "Ga", "N", "N", "N", "N", "N", "N", "N", "Al", "Al", "Al", "Al", "Al", "Al", "Al", "N", "N", "N", "N", "N", "N", "N", "Ga", "Ga", "Ga", "Ga", "Ga", "Ga", "S", "S", "S", "S", "Cu", "Cu", "Cu", "Cu", "S", "S", "S", "S", "S", "S", "S", "S", "Cu", "Cu", "Cu", "Cu", "S", "S", "S", "S", "S", "S", "S", "S", "Cu", "Cu", "Cu", "Cu", "S", "S", "S", "S"], "cartesian_positions_angstrom": [[-3.486, 1.779, -15.788], [4.846, 4.329, -15.812], [0.01, 2.059, -15.783], [-0.017, 5.454, -14.947], [-2.296, 5.173, -14.702], [1.308, 3.594, -14.694], [-5.486, 2.142, -14.679], [-1.668, 0.894, -14.612], [0.446, 0.362, -12.78], [3.272, 4.91, -12.787], [-2.099, 2.912, -12.783], [1.178, 2.374, -12.684], [-3.219, 5.992, -12.684], [-4.211, 2.544, -12.681], [-7.824, 2.756, -10.544], [-1.608, 2.738, -10.547], [3.165, 5.413, -10.547], [-3.164, 5.472, -10.476], [1.573, 2.694, -10.474], [-4.682, 2.739, -10.475], [-1.564, 0.911, -9.966], [-1.566, 6.383, -9.913], [-0.015, 3.623, -9.916], [3.123, 3.625, -9.879], [-6.26, 3.617, -9.872], [1.6, 6.346, -9.916], [-3.135, 3.666, -9.875], [0.006, 5.45, -10.125], [-1.568, 0.91, -7.98], [3.137, 3.631, -7.931], [-6.277, 3.625, -7.927], [-3.138, 3.647, -7.929], [-1.596, 6.386, -7.907], [-0.007, 3.596, -7.908], [1.615, 6.367, -7.908], [0.004, 5.45, -7.325], [-0.002, 0.018, -7.279], [-1.58, 2.712, -7.279], [3.167, 5.447, -7.28], [-4.705, 2.726, -7.269], [1.573, 2.719, -7.269], [-3.147, 5.458, -7.27], [-4.714, 2.725, -5.37], [-3.144, 5.45, -5.37], [-1.574, 2.72, -5.376], [0.002, 5.449, -5.39], [-0.0, 0.008, -5.376], [1.575, 2.724, -5.37], [3.155, 5.448, -5.376], [-6.288, 3.632, -4.816], [3.147, 3.633, -4.816], [-3.143, 3.634, -4.816], [-1.567, 6.358, -4.826], [-1.571, 0.909, -4.812], [-0.001, 3.636, -4.826], [1.574, 6.353, -4.826], [-6.291, 3.632, -2.846], [3.145, 3.632, -2.846], [-3.145, 3.632, -2.846], [-1.573, 6.356, -2.846], [-1.573, 0.908, -2.846], [0.0, 3.632, -2.846], [1.573, 6.356, -2.846], [-4.718, 2.724, -2.178], [-3.145, 5.448, -2.178], [-1.573, 2.724, -2.178], [0.0, 5.448, -2.178], [0.0, 0.0, -2.178], [1.573, 2.724, -2.178], [3.145, 5.448, -2.178], [-4.718, 2.724, -0.286], [-3.145, 5.448, -0.286], [-1.573, 2.724, -0.286], [0.0, 5.448, -0.286], [0.0, 0.0, -0.286], [1.573, 2.724, -0.286], [3.145, 5.448, -0.286], [-6.291, 3.632, 0.286], [3.145, 3.632, 0.286], [-3.145, 3.632, 0.286], [-1.573, 6.356, 0.286], [-1.573, 0.908, 0.286], [0.0, 3.632, 0.286], [1.573, 6.356, 0.286], [-6.291, 3.632, 2.252], [3.145, 3.632, 2.252], [-3.145, 3.632, 2.252], [-1.573, 6.356, 2.252], [-1.573, 0.908, 2.252], [0.0, 3.632, 2.252], [1.573, 6.356, 2.252], [-4.718, 2.724, 2.919], [-3.145, 5.448, 2.919], [-1.573, 2.724, 2.919], [0.0, 5.448, 2.919], [0.0, 0.0, 2.919], [1.573, 2.724, 2.919], [3.145, 5.448, 2.919], [-4.72, 2.723, 4.818], [-3.148, 5.447, 4.824], [-1.574, 2.724, 4.817], [-0.002, 5.448, 4.818], [-0.001, -0.0, 4.818], [1.571, 2.725, 4.824], [3.144, 5.447, 4.824], [-6.293, 3.628, 5.379], [3.144, 3.632, 5.381], [-3.147, 3.626, 5.381], [-1.572, 6.357, 5.379], [-1.57, 0.911, 5.381], [-0.007, 3.634, 5.381], [1.568, 6.358, 5.379], [1.568, 6.363, 7.348], [-6.301, 3.627, 7.348], [-1.57, 6.353, 7.348], [-1.573, 0.913, 7.352], [-3.146, 3.625, 7.352], [-0.011, 3.632, 7.352], [3.141, 3.632, 7.364], [3.141, 5.464, 7.977], [-3.135, 5.44, 7.977], [1.555, 2.715, 7.977], [-1.581, 8.166, 8.015], [0.002, 5.447, 8.015], [-4.726, 2.73, 8.014], [-1.577, 2.723, 8.031], [-3.193, 5.472, 9.877], [1.608, 2.747, 9.877], [3.139, 5.399, 9.878], [-1.583, 8.164, 9.916], [0.002, 5.448, 9.916], [-4.728, 2.73, 9.915], [-1.579, 2.722, 9.939], [3.139, 3.631, 10.365], [-1.566, 6.35, 10.472], [1.565, 6.37, 10.471], [-6.309, 3.623, 10.472], [0.004, 3.636, 10.488], [-3.162, 3.638, 10.488], [-1.58, 0.895, 10.492], [-1.786, 6.057, 12.389], [1.924, 6.335, 12.389], [1.405, 1.23, 12.39], [0.356, 3.346, 12.407], [-2.01, 0.727, 12.412], [-3.098, 4.094, 12.407], [-1.585, 2.726, 13.458], [5.991, 5.216, 13.583], [0.33, 5.312, 13.567], [-4.783, 3.08, 13.572], [-2.52, 6.825, 15.576], [1.6, 5.335, 15.554], [-5.462, 4.165, 15.578], [-1.606, 2.725, 15.697], [3.105, 3.614, 15.751], [0.32, 1.822, 16.521], [-1.794, 4.839, 16.529], [-3.345, 1.49, 16.498], [5.956, 5.47, 17.284], [-4.596, 2.935, 17.276], [0.104, 5.192, 17.25], [3.102, 3.614, 17.845], [-3.176, 4.571, 18.483], [0.777, 3.18, 18.508], [3.915, 5.858, 18.5], [-0.01, 7.259, 18.514], [-1.57, 2.737, 19.137], [1.941, 6.325, 19.847], [-6.433, 3.914, 19.863], [-1.694, 6.107, 19.846], [1.274, 4.537, 20.511], [-4.538, 4.302, 20.485], [4.899, 4.798, 20.531], [-1.588, 2.736, 21.134], [0.086, 0.863, 21.826], [-3.879, 2.255, 21.807], [-0.732, 5.028, 21.824], [3.193, 3.621, 21.882], [0.121, 7.251, 22.497], [-2.75, 5.46, 23.157], [3.049, 5.672, 23.185], [1.493, 2.434, 23.151]]}}, {"contact_face": "(111)", "contact_strains_percent": [1.7, 1.7], "area_angstrom2": 60.0, "formula": "Al35Cu16Ga32N63S34", "electron_barrier_eV": 3.63, "hole_barrier_eV": 0.55, "interface_energy_J_per_m2": 0.96, "rough_electron_barrier_at_the_opposite_face_eV": 0.63, "k_mesh": [4, 4, 1], "largest_force_eV_per_angstrom": 0.066, "relaxation_settled": true, "thickest_mixed_layer_angstrom": 0.0, "contact_atoms": 50, "contact_atoms_over_3.6_angstrom_from_the_semiconductors": 37, "structure_from_the_learned_potential": {"lattice_angstrom": [[6.291, 5.448, 0.0], [-7.864, 2.724, 0.0], [1.208, 0.014, 39.247]], "species": ["S", "S", "S", "S", "Cu", "Cu", "Cu", "Cu", "S", "S", "S", "S", "S", "S", "Al", "Al", "Al", "Al", "Al", "Al", "Al", "N", "N", "N", "N", "N", "N", "N", "Ga", "Ga", "Ga", "Ga", "Ga", "Ga", "Ga", "N", "N", "N", "N", "N", "N", "N", "Al", "Al", "Al", "Al", "Al", "Al", "Al", "N", "N", "N", "N", "N", "N", "N", "Ga", "Ga", "Ga", "Ga", "Ga", "Ga", "Ga", "N", "N", "N", "N", "N", "N", "N", "Al", "Al", "Al", "Al", "Al", "Al", "Al", "N", "N", "N", "N", "N", "N", "N", "Ga", "Ga", "Ga", "Ga", "Ga", "Ga", "Ga", "N", "N", "N", "N", "N", "N", "N", "Al", "Al", "Al", "Al", "Al", "Al", "Al", "N", "N", "N", "N", "N", "N", "N", "Ga", "Ga", "Ga", "Ga", "Ga", "Ga", "Ga", "N", "N", "N", "N", "N", "N", "N", "Al", "Al", "Al", "Al", "Al", "Al", "N", "Al", "N", "N", "N", "N", "N", "N", "Ga", "Ga", "Ga", "Ga", "S", "S", "S", "S", "Cu", "Cu", "Cu", "Cu", "S", "S", "S", "S", "S", "S", "S", "S", "Cu", "Cu", "Cu", "Cu", "S", "S", "S", "S", "S", "S", "S", "S", "Cu", "Cu", "Cu", "Cu", "S", "S", "S", "S"], "cartesian_positions_angstrom": [[3.852, 3.349, -15.674], [-0.959, 1.065, -15.584], [-0.425, 6.252, -15.526], [-3.925, 2.742, -14.934], [-1.652, 2.97, -14.662], [-5.324, 4.562, -14.565], [1.664, 6.048, -14.533], [-2.327, 7.021, -14.363], [2.732, 4.921, -12.751], [1.705, 3.032, -12.743], [-7.502, 2.843, -12.717], [-2.998, 5.132, -12.695], [-1.304, 3.882, -12.591], [0.492, 7.124, -12.337], [-1.567, 2.807, -10.481], [-0.011, 0.011, -10.455], [0.001, 5.506, -10.505], [3.114, 5.408, -10.455], [-3.149, 5.426, -10.446], [1.596, 2.737, -10.433], [-4.79, 2.664, -10.377], [-1.602, 0.944, -10.049], [-3.196, 3.593, -9.937], [0.027, 3.667, -9.912], [-1.584, 6.357, -9.923], [-6.311, 3.657, -9.886], [3.171, 3.618, -9.886], [1.595, 6.312, -9.834], [-1.581, 0.918, -7.959], [0.011, 3.647, -7.925], [-1.57, 6.35, -7.926], [-3.157, 3.618, -7.924], [3.157, 3.626, -7.901], [-6.297, 3.643, -7.896], [1.577, 6.336, -7.876], [-1.569, 2.723, -7.311], [-0.016, 0.003, -7.308], [-3.137, 5.433, -7.288], [-4.726, 2.719, -7.278], [3.168, 5.444, -7.279], [1.574, 2.734, -7.274], [-0.008, 5.449, -7.267], [-4.718, 2.723, -5.368], [-3.141, 5.443, -5.375], [-1.57, 2.722, -5.384], [-0.003, 5.447, -5.364], [-0.005, 0.001, -5.383], [1.573, 2.726, -5.367], [3.156, 5.447, -5.368], [-6.294, 3.63, -4.824], [3.149, 3.629, -4.82], [-3.143, 3.628, -4.823], [-1.576, 6.359, -4.821], [-1.57, 0.911, -4.821], [-0.003, 3.63, -4.819], [1.575, 6.352, -4.821], [-6.291, 3.632, -2.846], [3.145, 3.632, -2.846], [-3.145, 3.632, -2.846], [-1.573, 6.356, -2.846], [-1.573, 0.908, -2.846], [0.0, 3.632, -2.846], [1.573, 6.356, -2.846], [-4.718, 2.724, -2.178], [-3.145, 5.448, -2.178], [-1.573, 2.724, -2.178], [0.0, 5.448, -2.178], [0.0, 0.0, -2.178], [1.573, 2.724, -2.178], [3.145, 5.448, -2.178], [-4.718, 2.724, -0.286], [-3.145, 5.448, -0.286], [-1.573, 2.724, -0.286], [0.0, 5.448, -0.286], [0.0, 0.0, -0.286], [1.573, 2.724, -0.286], [3.145, 5.448, -0.286], [-6.291, 3.632, 0.286], [3.145, 3.632, 0.286], [-3.145, 3.632, 0.286], [-1.573, 6.356, 0.286], [-1.573, 0.908, 0.286], [0.0, 3.632, 0.286], [1.573, 6.356, 0.286], [-6.291, 3.632, 2.252], [3.145, 3.632, 2.252], [-3.145, 3.632, 2.252], [-1.573, 6.356, 2.252], [-1.573, 0.908, 2.252], [0.0, 3.632, 2.252], [1.573, 6.356, 2.252], [-4.718, 2.724, 2.919], [-3.145, 5.448, 2.919], [-1.573, 2.724, 2.919], [0.0, 5.448, 2.919], [0.0, 0.0, 2.919], [1.573, 2.724, 2.919], [3.145, 5.448, 2.919], [-4.721, 2.721, 4.822], [-3.144, 5.45, 4.817], [-1.57, 2.723, 4.822], [0.01, 5.452, 4.832], [0.005, -0.002, 4.812], [1.566, 2.719, 4.822], [3.144, 5.456, 4.821], [-6.296, 3.624, 5.4], [3.139, 3.635, 5.357], [-3.149, 3.63, 5.371], [-1.573, 6.362, 5.377], [-1.561, 0.899, 5.384], [-0.003, 3.632, 5.377], [1.582, 6.365, 5.404], [3.126, 3.646, 7.309], [-3.156, 3.624, 7.338], [-1.565, 6.367, 7.349], [-1.549, 0.876, 7.356], [-6.293, 3.618, 7.388], [-0.014, 3.642, 7.36], [1.582, 6.387, 7.417], [-3.165, 5.46, 7.929], [1.571, 2.726, 7.964], [-0.007, 5.462, 7.961], [-1.59, 2.693, 7.959], [3.167, 5.438, 7.999], [-4.71, 2.771, 8.067], [-1.565, 8.151, 8.104], [-3.192, 5.467, 9.79], [1.518, 2.769, 9.853], [-1.542, 2.703, 9.85], [0.045, 5.448, 9.897], [3.112, 5.485, 9.916], [-4.681, 2.749, 10.039], [1.573, 6.389, 10.32], [-1.547, 8.078, 10.066], [-0.035, 3.648, 10.322], [3.128, 3.646, 10.44], [-3.056, 3.697, 10.477], [-1.606, 6.186, 10.507], [-6.301, 3.696, 10.539], [-1.564, 0.89, 10.535], [-1.927, 4.593, 11.873], [2.898, 3.554, 12.372], [1.429, 1.58, 12.416], [-1.608, 0.955, 12.478], [2.626, 5.731, 13.19], [-0.825, 3.003, 13.224], [-1.287, 7.983, 13.264], [-3.211, 5.453, 13.605], [2.821, 5.617, 15.406], [-0.361, 3.265, 15.382], [-4.337, 4.606, 15.37], [-1.174, 7.306, 15.395], [1.919, 3.532, 15.756], [-5.622, 2.966, 16.288], [-0.955, 5.232, 16.387], [4.82, 5.383, 16.442], [-4.362, 1.516, 17.032], [-0.83, 1.791, 17.069], [-2.834, 4.802, 17.123], [1.967, 3.557, 17.806], [-2.687, 2.706, 18.358], [1.241, 1.332, 18.358], [4.369, 4.054, 18.391], [0.473, 5.452, 18.36], [-1.076, 7.26, 18.996], [3.75, 6.049, 19.673], [-0.959, 3.878, 19.683], [-4.582, 3.61, 19.665], [0.274, 2.414, 20.377], [-3.961, 5.423, 20.356], [1.863, 5.704, 20.354], [-1.077, 7.247, 21.022], [2.02, 3.583, 21.671], [-1.87, 4.97, 21.64], [-5.053, 2.246, 21.706], [-1.14, 0.897, 21.663], [-2.731, 2.716, 22.25], [-5.698, 4.202, 23.026], [3.752, 4.794, 22.927], [0.177, 4.464, 22.954]]}, "structure_relaxed_in_r2scan": {"lattice_angstrom": [[6.291, 5.448, 0.0], [-7.864, 2.724, 0.0], [1.086, -0.046, 39.317]], "species": ["S", "S", "S", "S", "Cu", "Cu", "Cu", "Cu", "S", "S", "S", "S", "S", "S", "Al", "Al", "Al", "Al", "Al", "Al", "Al", "N", "N", "N", "N", "N", "N", "N", "Ga", "Ga", "Ga", "Ga", "Ga", "Ga", "Ga", "N", "N", "N", "N", "N", "N", "N", "Al", "Al", "Al", "Al", "Al", "Al", "Al", "N", "N", "N", "N", "N", "N", "N", "Ga", "Ga", "Ga", "Ga", "Ga", "Ga", "Ga", "N", "N", "N", "N", "N", "N", "N", "Al", "Al", "Al", "Al", "Al", "Al", "Al", "N", "N", "N", "N", "N", "N", "N", "Ga", "Ga", "Ga", "Ga", "Ga", "Ga", "Ga", "N", "N", "N", "N", "N", "N", "N", "Al", "Al", "Al", "Al", "Al", "Al", "Al", "N", "N", "N", "N", "N", "N", "N", "Ga", "Ga", "Ga", "Ga", "Ga", "Ga", "Ga", "N", "N", "N", "N", "N", "N", "N", "Al", "Al", "Al", "Al", "Al", "Al", "N", "Al", "N", "N", "N", "N", "N", "N", "Ga", "Ga", "Ga", "Ga", "S", "S", "S", "S", "Cu", "Cu", "Cu", "Cu", "S", "S", "S", "S", "S", "S", "S", "S", "Cu", "Cu", "Cu", "Cu", "S", "S", "S", "S", "S", "S", "S", "S", "Cu", "Cu", "Cu", "Cu", "S", "S", "S", "S"], "cartesian_positions_angstrom": [[3.959, 3.425, -15.708], [-0.87, 1.152, -15.669], [-0.342, 6.293, -15.581], [-3.899, 2.763, -14.972], [-1.608, 3.029, -14.7], [-5.226, 4.632, -14.593], [1.755, 6.048, -14.609], [-2.199, 7.227, -14.572], [2.669, 4.941, -12.742], [1.694, 3.019, -12.75], [-7.541, 2.865, -12.726], [-3.042, 5.104, -12.678], [-1.32, 3.89, -12.588], [0.472, 7.156, -12.352], [-1.579, 2.797, -10.486], [-0.02, -0.001, -10.47], [-0.015, 5.497, -10.531], [3.096, 5.398, -10.458], [-3.168, 5.412, -10.448], [1.578, 2.732, -10.442], [-4.81, 2.66, -10.394], [-1.612, 0.932, -10.025], [-3.206, 3.579, -9.913], [0.015, 3.663, -9.899], [-1.598, 6.348, -9.912], [-6.324, 3.652, -9.874], [3.153, 3.611, -9.871], [1.579, 6.308, -9.827], [-1.588, 0.911, -7.969], [0.005, 3.642, -7.929], [-1.575, 6.344, -7.934], [-3.164, 3.608, -7.927], [3.149, 3.621, -7.906], [-6.303, 3.639, -7.903], [1.569, 6.331, -7.885], [-1.573, 2.715, -7.305], [-0.023, -0.003, -7.304], [-3.143, 5.426, -7.284], [-4.734, 2.712, -7.271], [3.161, 5.441, -7.274], [1.568, 2.728, -7.266], [-0.014, 5.444, -7.261], [-4.723, 2.719, -5.368], [-3.145, 5.439, -5.376], [-1.574, 2.718, -5.384], [-0.007, 5.444, -5.364], [-0.01, -0.002, -5.384], [1.568, 2.723, -5.365], [3.152, 5.444, -5.368], [-6.298, 3.627, -4.824], [3.146, 3.627, -4.82], [-3.146, 3.625, -4.823], [-1.579, 6.356, -4.822], [-1.573, 0.908, -4.821], [-0.006, 3.628, -4.819], [1.573, 6.35, -4.82], [-6.291, 3.632, -2.846], [3.145, 3.632, -2.846], [-3.145, 3.632, -2.846], [-1.573, 6.356, -2.846], [-1.573, 0.908, -2.846], [0.0, 3.632, -2.846], [1.573, 6.356, -2.846], [-4.718, 2.724, -2.178], [-3.145, 5.448, -2.178], [-1.573, 2.724, -2.178], [0.0, 5.448, -2.178], [0.0, 0.0, -2.178], [1.573, 2.724, -2.178], [3.145, 5.448, -2.178], [-4.718, 2.724, -0.286], [-3.145, 5.448, -0.286], [-1.573, 2.724, -0.286], [0.0, 5.448, -0.286], [0.0, 0.0, -0.286], [1.573, 2.724, -0.286], [3.145, 5.448, -0.286], [-6.291, 3.632, 0.286], [3.145, 3.632, 0.286], [-3.145, 3.632, 0.286], [-1.573, 6.356, 0.286], [-1.573, 0.908, 0.286], [0.0, 3.632, 0.286], [1.573, 6.356, 0.286], [-6.291, 3.632, 2.252], [3.145, 3.632, 2.252], [-3.145, 3.632, 2.252], [-1.573, 6.356, 2.252], [-1.573, 0.908, 2.252], [0.0, 3.632, 2.252], [1.573, 6.356, 2.252], [-4.718, 2.724, 2.919], [-3.145, 5.448, 2.919], [-1.573, 2.724, 2.919], [0.0, 5.448, 2.919], [0.0, 0.0, 2.919], [1.573, 2.724, 2.919], [3.145, 5.448, 2.919], [-4.72, 2.725, 4.824], [-3.145, 5.452, 4.821], [-1.571, 2.723, 4.825], [0.009, 5.455, 4.832], [0.006, 0.0, 4.816], [1.567, 2.721, 4.824], [3.145, 5.457, 4.822], [-6.293, 3.628, 5.4], [3.139, 3.638, 5.356], [-3.148, 3.633, 5.37], [-1.572, 6.364, 5.372], [-1.561, 0.9, 5.38], [-0.002, 3.635, 5.371], [1.582, 6.369, 5.396], [3.128, 3.647, 7.313], [-3.152, 3.628, 7.338], [-1.562, 6.371, 7.343], [-1.545, 0.88, 7.352], [-6.292, 3.626, 7.391], [-0.01, 3.645, 7.348], [1.589, 6.394, 7.398], [-3.159, 5.463, 7.928], [1.57, 2.735, 7.972], [0.005, 5.468, 7.954], [-1.582, 2.698, 7.955], [3.167, 5.445, 7.998], [-4.708, 2.77, 8.067], [-1.561, 8.154, 8.094], [-3.187, 5.47, 9.788], [1.511, 2.786, 9.86], [-1.541, 2.704, 9.84], [0.04, 5.455, 9.875], [3.127, 5.48, 9.91], [-4.677, 2.775, 10.035], [1.582, 6.398, 10.312], [-1.541, 8.084, 10.042], [-0.048, 3.668, 10.352], [3.135, 3.649, 10.438], [-3.046, 3.701, 10.477], [-1.596, 6.196, 10.5], [-6.306, 3.708, 10.534], [-1.556, 0.891, 10.529], [-1.848, 4.582, 11.824], [2.962, 3.514, 12.372], [1.401, 1.616, 12.413], [-1.602, 0.936, 12.459], [2.638, 5.696, 13.177], [-0.824, 2.969, 13.243], [-1.26, 8.002, 13.265], [-3.142, 5.446, 13.601], [2.842, 5.611, 15.401], [-0.346, 3.264, 15.387], [-4.34, 4.561, 15.301], [-1.173, 7.272, 15.357], [1.934, 3.532, 15.763], [-5.608, 2.946, 16.233], [-0.952, 5.23, 16.407], [4.845, 5.373, 16.452], [-4.351, 1.521, 17.017], [-0.796, 1.768, 17.087], [-2.836, 4.803, 17.092], [1.973, 3.551, 17.804], [-2.684, 2.686, 18.351], [1.226, 1.343, 18.383], [4.361, 4.045, 18.408], [0.461, 5.433, 18.372], [-1.062, 7.252, 19.013], [3.737, 6.024, 19.683], [-1.023, 3.843, 19.705], [-4.62, 3.621, 19.649], [0.23, 2.409, 20.422], [-3.97, 5.412, 20.352], [1.847, 5.666, 20.35], [-1.048, 7.239, 21.023], [2.005, 3.581, 21.694], [-1.916, 4.949, 21.66], [-5.083, 2.234, 21.698], [-1.174, 0.912, 21.675], [-2.825, 2.718, 22.283], [-5.724, 4.24, 23.046], [3.747, 4.806, 22.923], [0.11, 4.453, 22.969]]}}, {"contact_face": "(111)", "contact_strains_percent": [1.7, 1.7], "area_angstrom2": 60.0, "formula": "Al35Cu16Ga28N62S32", "electron_barrier_eV": 3.38, "hole_barrier_eV": 0.81, "interface_energy_J_per_m2": 1.35, "rough_electron_barrier_at_the_opposite_face_eV": 1.12, "k_mesh": [4, 4, 1], "largest_force_eV_per_angstrom": 0.069, "relaxation_settled": true, "thickest_mixed_layer_angstrom": 0.0, "contact_atoms": 48, "contact_atoms_over_3.6_angstrom_from_the_semiconductors": 32, "structure_from_the_learned_potential": {"lattice_angstrom": [[-7.864, -2.724, 0.0], [-1.573, -8.172, 0.0], [1.302, -2.799, 36.254]], "species": ["S", "S", "S", "S", "Cu", "Cu", "Cu", "Cu", "S", "S", "S", "S", "S", "S", "S", "Al", "Al", "Al", "Al", "Al", "Al", "Al", "N", "N", "N", "N", "N", "N", "N", "Ga", "Ga", "Ga", "Ga", "Ga", "Ga", "Ga", "N", "N", "N", "N", "N", "N", "N", "Al", "Al", "Al", "Al", "Al", "Al", "Al", "N", "N", "N", "N", "N", "N", "N", "Ga", "Ga", "Ga", "Ga", "Ga", "Ga", "Ga", "N", "N", "N", "N", "N", "N", "N", "Al", "Al", "Al", "Al", "Al", "Al", "Al", "N", "N", "N", "N", "N", "N", "N", "Ga", "Ga", "Ga", "Ga", "Ga", "Ga", "Ga", "N", "N", "N", "N", "N", "N", "N", "Al", "Al", "Al", "Al", "Al", "Al", "Al", "N", "N", "N", "N", "N", "N", "N", "Ga", "Ga", "Ga", "Ga", "Ga", "Ga", "Ga", "N", "N", "N", "N", "N", "N", "N", "Al", "Al", "Al", "Al", "Al", "Al", "Al", "N", "N", "N", "N", "N", "N", "S", "Cu", "Cu", "Cu", "Cu", "S", "S", "S", "S", "S", "S", "S", "S", "Cu", "Cu", "Cu", "Cu", "S", "S", "S", "S", "S", "S", "S", "S", "Cu", "Cu", "Cu", "Cu", "S", "S", "S", "S"], "cartesian_positions_angstrom": [[-5.331, -6.992, -15.597], [-2.976, -2.279, -15.659], [-8.013, -9.375, -15.57], [-7.361, -4.469, -15.026], [-1.121, -3.29, -14.541], [-2.069, -6.942, -14.277], [-5.098, -4.87, -14.238], [-6.155, -8.966, -14.17], [-3.099, -5.406, -12.964], [-5.277, -2.761, -12.776], [-7.63, -7.495, -12.749], [-4.253, -8.662, -12.736], [-7.364, -2.733, -12.644], [-2.134, -2.508, -12.617], [-6.051, -6.141, -12.521], [-3.142, -5.455, -10.628], [-4.706, -8.194, -10.464], [-4.736, -2.715, -10.454], [-7.843, -8.135, -10.444], [-7.83, -2.71, -10.409], [-1.593, -2.716, -10.408], [-6.28, -5.48, -10.368], [-3.138, -7.255, -9.965], [-4.7, -4.54, -9.957], [-1.585, -4.548, -9.955], [-7.861, -4.547, -9.91], [-7.849, -9.948, -9.885], [-3.174, -1.821, -9.871], [-6.267, -7.302, -9.84], [-3.148, -7.254, -7.954], [-4.702, -4.54, -7.945], [-1.582, -4.55, -7.947], [-7.856, -9.977, -7.904], [-3.155, -1.815, -7.902], [-7.865, -4.543, -7.908], [-6.284, -7.281, -7.882], [-1.578, -8.166, -7.299], [-6.28, -5.445, -7.294], [-1.575, -2.735, -7.292], [-3.145, -5.451, -7.291], [-4.722, -2.733, -7.277], [-7.876, -8.166, -7.269], [-4.7, -8.172, -7.27], [-7.868, -8.171, -5.367], [-6.285, -5.446, -5.379], [-4.718, -2.729, -5.371], [-4.709, -8.172, -5.368], [-3.144, -5.449, -5.379], [-1.572, -2.729, -5.379], [-0.002, 0.002, -5.382], [-1.576, -4.541, -4.814], [-7.863, -4.541, -4.826], [-7.864, -9.99, -4.819], [-6.289, -7.264, -4.82], [-4.716, -4.544, -4.816], [-3.145, -1.819, -4.819], [-3.142, -7.262, -4.815], [-1.573, -4.54, -2.846], [-7.864, -4.54, -2.846], [-7.864, -9.988, -2.846], [-6.291, -7.264, -2.846], [-4.718, -4.54, -2.846], [-3.145, -1.816, -2.846], [-3.145, -7.264, -2.846], [-7.864, -8.172, -2.178], [-6.291, -5.448, -2.178], [-4.718, -2.724, -2.178], [-4.718, -8.172, -2.178], [-3.145, -5.448, -2.178], [-1.573, -2.724, -2.178], [0.0, 0.0, -2.178], [-7.864, -8.172, -0.286], [-6.291, -5.448, -0.286], [-4.718, -2.724, -0.286], [-4.718, -8.172, -0.286], [-3.145, -5.448, -0.286], [-1.573, -2.724, -0.286], [0.0, 0.0, -0.286], [-1.573, -4.54, 0.286], [-7.864, -4.54, 0.286], [-7.864, -9.988, 0.286], [-6.291, -7.264, 0.286], [-4.718, -4.54, 0.286], [-3.145, -1.816, 0.286], [-3.145, -7.264, 0.286], [-1.573, -4.54, 2.252], [-7.864, -4.54, 2.252], [-7.864, -9.988, 2.252], [-6.291, -7.264, 2.252], [-4.718, -4.54, 2.252], [-3.145, -1.816, 2.252], [-3.145, -7.264, 2.252], [-7.864, -8.172, 2.919], [-6.291, -5.448, 2.919], [-4.718, -2.724, 2.919], [-4.718, -8.172, 2.919], [-3.145, -5.448, 2.919], [-1.573, -2.724, 2.919], [0.0, 0.0, 2.919], [-7.863, -8.168, 4.819], [-6.285, -5.45, 4.82], [-4.719, -2.722, 4.822], [-4.72, -8.174, 4.819], [-3.145, -5.45, 4.821], [-1.57, -2.723, 4.821], [0.0, 0.001, 4.818], [-1.572, -4.541, 5.379], [-7.855, -4.54, 5.377], [-7.867, -9.981, 5.38], [-6.29, -7.266, 5.403], [-4.718, -4.54, 5.379], [-3.144, -1.815, 5.38], [-3.151, -7.271, 5.383], [-7.85, -4.537, 7.345], [-7.87, -9.975, 7.352], [-3.143, -1.825, 7.354], [-6.29, -7.268, 7.386], [-3.152, -7.274, 7.356], [-1.585, -4.535, 7.351], [-4.706, -4.533, 7.354], [-4.731, -2.709, 7.971], [-3.148, -5.466, 7.977], [-1.553, -2.716, 7.969], [-9.434, -10.895, 7.999], [-6.276, -5.451, 8.016], [-7.876, -8.154, 8.033], [-4.726, -8.188, 8.042], [-8.074, -8.204, 9.927], [-6.225, -5.256, 9.903], [-1.525, -2.744, 9.885], [-4.714, -2.69, 9.893], [-9.429, -10.894, 9.917], [-3.192, -5.46, 9.904], [-4.576, -8.328, 9.941], [-4.664, -4.462, 10.413], [-1.688, -4.51, 10.438], [-7.873, -9.975, 10.43], [-7.841, -4.527, 10.432], [-3.133, -7.281, 10.438], [-3.101, -1.926, 10.43], [-6.294, -7.266, 11.017], [-3.072, -3.553, 11.903], [-7.75, -9.371, 12.335], [-7.265, -4.828, 12.328], [-3.569, -7.543, 12.356], [-9.322, -10.874, 12.954], [-3.698, -5.502, 13.365], [-1.071, -3.218, 13.404], [-4.354, -2.112, 13.364], [-5.623, -5.206, 14.008], [-4.696, -8.766, 14.003], [-8.247, -7.77, 14.029], [-9.311, -10.889, 14.96], [-1.476, -1.838, 15.412], [-6.186, -7.248, 15.313], [-5.378, -3.166, 15.416], [-2.274, -5.845, 15.404], [-3.062, -3.609, 16.022], [-4.133, -6.794, 16.647], [-7.605, -5.718, 16.709], [-6.811, -9.239, 16.664], [-3.516, -8.602, 17.364], [-6.348, -4.27, 17.41], [-8.685, -8.86, 17.37], [-3.061, -3.604, 18.053], [-4.616, -5.427, 18.67], [-9.354, -10.858, 18.697], [-8.543, -6.787, 18.658], [-5.382, -9.51, 18.658], [-6.114, -7.258, 19.226], [-5.732, -2.176, 19.976], [-2.888, -6.598, 20.015], [-0.533, -1.943, 20.093]]}, "structure_relaxed_in_r2scan": {"lattice_angstrom": [[-7.864, -2.724, 0.0], [-1.573, -8.172, 0.0], [1.336, -2.796, 36.33]], "species": ["S", "S", "S", "S", "Cu", "Cu", "Cu", "Cu", "S", "S", "S", "S", "S", "S", "S", "Al", "Al", "Al", "Al", "Al", "Al", "Al", "N", "N", "N", "N", "N", "N", "N", "Ga", "Ga", "Ga", "Ga", "Ga", "Ga", "Ga", "N", "N", "N", "N", "N", "N", "N", "Al", "Al", "Al", "Al", "Al", "Al", "Al", "N", "N", "N", "N", "N", "N", "N", "Ga", "Ga", "Ga", "Ga", "Ga", "Ga", "Ga", "N", "N", "N", "N", "N", "N", "N", "Al", "Al", "Al", "Al", "Al", "Al", "Al", "N", "N", "N", "N", "N", "N", "N", "Ga", "Ga", "Ga", "Ga", "Ga", "Ga", "Ga", "N", "N", "N", "N", "N", "N", "N", "Al", "Al", "Al", "Al", "Al", "Al", "Al", "N", "N", "N", "N", "N", "N", "N", "Ga", "Ga", "Ga", "Ga", "Ga", "Ga", "Ga", "N", "N", "N", "N", "N", "N", "N", "Al", "Al", "Al", "Al", "Al", "Al", "Al", "N", "N", "N", "N", "N", "N", "S", "Cu", "Cu", "Cu", "Cu", "S", "S", "S", "S", "S", "S", "S", "S", "Cu", "Cu", "Cu", "Cu", "S", "S", "S", "S", "S", "S", "S", "S", "Cu", "Cu", "Cu", "Cu", "S", "S", "S", "S"], "cartesian_positions_angstrom": [[-5.328, -7.008, -15.622], [-2.971, -2.26, -15.719], [-7.994, -9.35, -15.581], [-7.347, -4.495, -15.073], [-1.155, -3.253, -14.583], [-2.062, -6.907, -14.32], [-5.09, -4.835, -14.253], [-6.086, -8.934, -14.235], [-3.122, -5.425, -12.961], [-5.27, -2.775, -12.792], [-7.644, -7.532, -12.748], [-4.245, -8.654, -12.734], [-7.356, -2.666, -12.664], [-2.172, -2.535, -12.628], [-6.11, -6.111, -12.545], [-3.144, -5.456, -10.629], [-4.708, -8.193, -10.474], [-4.733, -2.719, -10.464], [-7.842, -8.138, -10.458], [-7.829, -2.709, -10.421], [-1.599, -2.717, -10.428], [-6.283, -5.487, -10.39], [-3.136, -7.257, -9.953], [-4.702, -4.542, -9.95], [-1.584, -4.549, -9.945], [-7.864, -4.544, -9.911], [-7.846, -9.954, -9.878], [-3.173, -1.819, -9.862], [-6.269, -7.301, -9.833], [-3.148, -7.254, -7.956], [-4.702, -4.541, -7.952], [-1.581, -4.551, -7.953], [-7.855, -9.976, -7.911], [-3.156, -1.814, -7.906], [-7.866, -4.543, -7.918], [-6.283, -7.284, -7.888], [-1.577, -8.168, -7.295], [-6.281, -5.445, -7.292], [-1.574, -2.735, -7.289], [-3.145, -5.45, -7.286], [-4.722, -2.734, -7.272], [-7.875, -8.167, -7.265], [-4.699, -8.172, -7.264], [-7.868, -8.171, -5.367], [-6.287, -5.446, -5.38], [-4.719, -2.729, -5.371], [-4.71, -8.172, -5.367], [-3.145, -5.449, -5.379], [-1.572, -2.729, -5.379], [-0.002, 0.001, -5.382], [-1.576, -4.54, -4.815], [-7.863, -4.54, -4.826], [-7.864, -9.99, -4.819], [-6.289, -7.263, -4.82], [-4.716, -4.543, -4.817], [-3.144, -1.819, -4.818], [-3.141, -7.262, -4.815], [-1.573, -4.54, -2.846], [-7.864, -4.54, -2.846], [-7.864, -9.988, -2.846], [-6.291, -7.264, -2.846], [-4.718, -4.54, -2.846], [-3.145, -1.816, -2.846], [-3.145, -7.264, -2.846], [-7.864, -8.172, -2.178], [-6.291, -5.448, -2.178], [-4.718, -2.724, -2.178], [-4.718, -8.172, -2.178], [-3.145, -5.448, -2.178], [-1.573, -2.724, -2.178], [0.0, 0.0, -2.178], [-7.864, -8.172, -0.286], [-6.291, -5.448, -0.286], [-4.718, -2.724, -0.286], [-4.718, -8.172, -0.286], [-3.145, -5.448, -0.286], [-1.573, -2.724, -0.286], [0.0, 0.0, -0.286], [-1.573, -4.54, 0.286], [-7.864, -4.54, 0.286], [-7.864, -9.988, 0.286], [-6.291, -7.264, 0.286], [-4.718, -4.54, 0.286], [-3.145, -1.816, 0.286], [-3.145, -7.264, 0.286], [-1.573, -4.54, 2.252], [-7.864, -4.54, 2.252], [-7.864, -9.988, 2.252], [-6.291, -7.264, 2.252], [-4.718, -4.54, 2.252], [-3.145, -1.816, 2.252], [-3.145, -7.264, 2.252], [-7.864, -8.172, 2.919], [-6.291, -5.448, 2.919], [-4.718, -2.724, 2.919], [-4.718, -8.172, 2.919], [-3.145, -5.448, 2.919], [-1.573, -2.724, 2.919], [0.0, 0.0, 2.919], [-7.864, -8.166, 4.818], [-6.287, -5.449, 4.82], [-4.721, -2.719, 4.821], [-4.722, -8.172, 4.819], [-3.148, -5.449, 4.82], [-1.571, -2.72, 4.819], [-0.001, 0.004, 4.818], [-1.574, -4.538, 5.374], [-7.856, -4.537, 5.371], [-7.869, -9.976, 5.378], [-6.292, -7.264, 5.403], [-4.719, -4.536, 5.376], [-3.145, -1.812, 5.376], [-3.152, -7.269, 5.38], [-7.85, -4.533, 7.336], [-7.873, -9.966, 7.35], [-3.147, -1.819, 7.346], [-6.295, -7.265, 7.384], [-3.156, -7.272, 7.352], [-1.589, -4.53, 7.341], [-4.708, -4.526, 7.347], [-4.733, -2.701, 7.966], [-3.15, -5.461, 7.973], [-1.554, -2.712, 7.961], [-9.437, -10.892, 7.988], [-6.276, -5.445, 8.008], [-7.885, -8.144, 8.035], [-4.731, -8.185, 8.042], [-8.09, -8.198, 9.923], [-6.227, -5.242, 9.885], [-1.528, -2.736, 9.867], [-4.72, -2.68, 9.884], [-9.432, -10.885, 9.9], [-3.205, -5.453, 9.893], [-4.578, -8.32, 9.934], [-4.669, -4.448, 10.408], [-1.708, -4.497, 10.447], [-7.883, -9.964, 10.425], [-7.843, -4.517, 10.421], [-3.135, -7.277, 10.43], [-3.099, -1.924, 10.428], [-6.306, -7.253, 11.023], [-3.036, -3.549, 11.931], [-7.722, -9.409, 12.341], [-7.322, -4.878, 12.318], [-3.512, -7.484, 12.36], [-9.298, -10.906, 12.979], [-3.717, -5.481, 13.379], [-1.09, -3.264, 13.43], [-4.297, -2.126, 13.345], [-5.622, -5.203, 14.055], [-4.67, -8.788, 14.02], [-8.276, -7.807, 14.07], [-9.298, -10.932, 14.977], [-1.489, -1.841, 15.45], [-6.177, -7.259, 15.352], [-5.392, -3.183, 15.451], [-2.259, -5.873, 15.434], [-3.087, -3.61, 16.057], [-4.108, -6.802, 16.653], [-7.624, -5.716, 16.761], [-6.815, -9.245, 16.673], [-3.513, -8.606, 17.393], [-6.365, -4.274, 17.469], [-8.673, -8.891, 17.422], [-3.096, -3.613, 18.087], [-4.606, -5.437, 18.708], [-9.345, -10.857, 18.739], [-8.532, -6.793, 18.675], [-5.364, -9.517, 18.668], [-6.066, -7.255, 19.26], [-5.687, -2.16, 20.048], [-2.853, -6.587, 20.074], [-0.497, -1.915, 20.137]]}}], "notes_on_the_results": {"notes": ["at hole barriers under 0.60 eV the Fermi level is inside r²SCAN's own valence band, whose holes may hold the barrier up", "the search could add or remove atoms at the chemical potentials given, as if from a reservoir, and the interface energy includes what that gained; had the two crystals been their only source, with pure elements left over or the alloy's proportions shifted, the same cells would give 1.34 J/m², or less if those elements reacted in turn"]}, "run_times": ["structure search with the learned potential PET-MAD, 3 runs (173 to 182 atoms): 862 to 922 s each on 16 vCPUs (AMD EPYC).", "r²SCAN relaxation in our DFT code, 3 runs (173 to 182 atoms): 356 to 526 s each on 16 vCPUs (Intel Xeon).", "r²SCAN single point in our DFT code (182 atoms): 1,669 s on 16 vCPUs (Intel Xeon).", "r²SCAN single point in our DFT code, 2 runs (173 to 180 atoms): 233 to 252 s each on 16 vCPUs (Intel Xeon)."]}